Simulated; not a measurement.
{"subject": "A step of wet etching: the Si–N bond of Si(NH₂)(OH)₂–NH₂, attacked in water by water, helped by NH₃, with 3 further water molecules", "context": "The cluster is a free molecule that stands for one site of silicon nitride, with no lattice to hold it. The etchant is met in ammonia and the SC-1 clean. Clusters and etchants are crossed systematically, so this needn't be a workable etch, and one step's rate isn't a film's etch rate.", "cluster_smiles": "N[Si:1](O)(O)[NH2:2]", "etchant_smiles": "[OH2:3].N", "numbered_atoms": "1 is the centre, 2 leaves it, and 3 or an atom like it attacks. Protons on N, O, S and halogens are free to move, so the names are of the starting forms.", "total_charge": 0, "method": {"search": "A learned potential (OrbMol-v2), with a correction for the solvent that we fitted to DFT, searched at random for the complexes, intermediates and saddles, with protons passing directly or by way of the other molecules. It kept only paths on which the named etchant breaks the named bond, though a water may bind the centre too, and which leave the cluster's other bonds whole. So an attack by another of the molecules, on another bond or on a capping group may be faster. Most of that search ran on a quicker network that we taught to copy the potential, which then refined the lowest. All structures are closed shells, so no path by way of radicals, or of the solid's own electrons and holes, was searched.", "structures_and_vibrations": "B3LYP-D4 in PySCF, in a C-PCM continuum of water with SMD's radii (but at least 2 Å for metals), then converged the lowest candidates, followed each saddle downhill to both its ends by relaxations in short steps, and gave the vibrations, by differences of its forces. Its basis is def2-SVP on H to F, and def2-TZVP on heavier atoms without the main groups' f functions, with diffuse functions on N, chalcogens and halogens. Every structure, vibration and energy here is from DFT or beyond. ", "energies": "Final energies are single points by PySCF, in the def2-TZVPD basis with density fitting, in SMD's continuum of water at 25 °C, with SMD18's radii for Br and I and at least 2 Å for each metal. Elements past Kr have def2's scalar-relativistic core potentials, and there is no other relativity, no spin–orbit coupling and no counterpoise correction. The second continuum is C-PCM, with 1.2 times the van der Waals radii (1.32 Å for H, and at least 2.4 Å for metals) and no surface tensions. The values in a vacuum are on the same structures. There most ions with two or more negative charges don't bind their last electrons, which only the basis holds in. CCSD(T) is a composite estimate of its basis limit in a vacuum, with ωB97M-V's solvation energy added: Hartree–Fock in quadruple zeta, MP2's correlation extrapolated from triple and quadruple zeta (both by PySCF), and Psi4's DLPNO-CCSD(T) less its local MP2 in triple zeta, with its normal cut-offs, but for a tight one on pairs and looser ones on triples. The bases are jun-cc-pV(n+d)Z for H, B to F and Al to Cl, cc-pwCVnZ for the d block, and aug-cc-pwCVnZ less its highest diffuse shell for the heavier p block, with core potentials from Cu on. The d block's outer cores and the heavier p block's d shells are correlated, and other cores are frozen. On 14 small reactions of ours, the local approximation was 0.014 eV (0.6% of their mean size) from canonical CCSD(T) on average, and at most 0.04 eV (3%), and bound every complex a little too weakly.", "charges_and_bond_orders": "Charges, Wiberg's bond orders (both in intrinsic atomic orbitals) and frontier levels are ωB97M-V's in SMD. Atoms are numbered by their lines in that point's own structure, and angles are in degrees.", "free_energies": "A free energy adds to each method's energy the zero-point and thermal terms of a rigid rotor and harmonic oscillator, with Grimme's free-rotor entropy for soft modes, at 1 mol/L. Each state is the lowest arrangement that was found for it, with no symmetry number or entropy of conformers, so values are for one bond. Changes of conformer and of hydrogen bonds, the moves of protons away from an intermediate's centre or within the reactants' and products' complexes, and a metal's uptake of water are all taken to be fast.", "barriers_and_rates": "The barrier is the largest rise in free energy along the path, from the separate reactants, their complex, or any intermediate that is reached before that rise's top. B3LYP-D4, with estimated thermal terms, judges which minima off the path are so reached. But where such a minimum seemed deep enough to raise the barrier, and its way in lay within about 30 kJ/mol of that top, ωB97M-V at 25 °C settles it for all methods. Every method's barrier is along the path that is lowest by ωB97M-V, which needn't be its own lowest. Rates are Eyring's, with no tunnelling or recrossing. The continuum is that of pure water at 25 °C at every temperature, which is a rough stand-in for a hot or concentrated bath, and its own entropy is counted in the energy. Bringing molecules together costs a gas's entropy here, so a barrier from the separate reactants probably grows too fast with temperature, by roughly 15 kJ/mol in 100 K, and these rates give no reliable activation energy."}, "known_errors": "These calculations missed their check against measurements, in every method. On 31 measured rates of molecules in water, ωB97M-V's barriers are 13 kJ/mol (17%) off on average, which is over a hundredfold in rate. It orders 49 of 53 clearly different pairs of molecules' rates rightly, but its differences are about as far off as the measured ones are large. Against 19 etch rates of Si, Ge and their compounds, each taken as one site's barrier, it's 27 kJ/mol (30%) off, and orders only 16 of 21 clear pairs rightly, so it doesn't predict selectivities. Its 22 activation energies are 30 kJ/mol (51%) too low on average. No molecule tested an oxidation, fluoride's attack on Si, or any bond of Si or Ge but Si–O, and nothing tested HfO₂, ZrO₂, a low-k film or any III–V compound but AlN. For Si–N bonds, ωB97M-V's barriers are 38 kJ/mol (40%) too low on average against six etch rates of silicon nitride, and they wrongly make it faster than silica in dilute HF. Water's own path also runs in such a bath, so a barrier above water's doesn't mean that this etchant slows the step. In our own tests, three new searches in place of the one, with an earlier and less thorough way of following them up, moved 102 barriers by 4 kJ/mol (6%) on average, 13 of them by over 10, and by at most 26. Converging and vibrating the structures again in a triple-zeta basis on every atom moved 21 smaller cases' barriers by 1.2 kJ/mol (1.4%) on average, and by at most 4. The forces leave out the grid's response. Adding it, on a finer grid, moved 34 structures' free energies by 0.3 kJ/mol on average (0.4% of a typical barrier), and by at most 3.", "separate_reactants": {"about": "The zero of every level is the cluster alone at 1 mol/L, and the etchant together with its waters at 1 mol/L, each in the continuum.", "cluster": {"centre": "Si2", "centre's_charge": 1.85, "centre's_neighbours": [{"atoms": "Si2–N3", "group": "NH₂, which leaves", "length_ang": 1.702, "bond_order": 0.83, "charge": -1.07, "hydrogen_bonds_accepted": 0}, {"atoms": "Si2–N1", "group": "NH₂", "length_ang": 1.699, "bond_order": 0.83, "charge": -1.06, "hydrogen_bonds_accepted": 0, "angle_from_the_leaving_atom": 107}, {"atoms": "Si2–O4", "group": "OH", "length_ang": 1.661, "bond_order": 0.71, "charge": -0.93, "hydrogen_bonds_accepted": 0, "angle_from_the_leaving_atom": 106}, {"atoms": "Si2–O5", "group": "OH", "length_ang": 1.656, "bond_order": 0.71, "charge": -0.93, "hydrogen_bonds_accepted": 0, "angle_from_the_leaving_atom": 119}], "highest_filled_eV": -9.861, "lowest_empty_eV": 0.706}, "etchant_with_its_waters": {"molecules": "NH₃ + 4 H₂O", "highest_filled_eV": -10.638, "imaginary_modes_counted_as_real_per_cm": ["34i"]}}, "mechanism": "associative: the centre takes a new group, and the bond breaks afterwards", "lowest_path_found": [{"point": "the reactants' complex", "molecules": "SiH₆N₂O₂ + NH₃ + 4 H₂O", "free_energy_at_25_C_kJ_per_mol": {"ωB97M-V": 22.9, "PBE0-D3(BJ)": 11.6, "r²SCAN-D4": 8.7, "LC-ωPBE-D3(BJ)": 20.1, "CCSD(T)": 26.1, "ωB97M-V in C-PCM": 27.5}, "energy_without_thermal_terms_by_ωB97M-V_kJ_per_mol": -40.7, "centre": "Si2", "centre's_charge": 1.83, "centre's_neighbours": [{"atoms": "Si2–N5", "group": "NH₃, which leaves", "length_ang": 1.867, "bond_order": 0.48, "charge": -0.81, "hydrogen_bonds_accepted": 0}, {"atoms": "Si2–N1", "group": "NH₂", "length_ang": 1.703, "bond_order": 0.81, "charge": -1.07, "hydrogen_bonds_accepted": 0, "angle_from_the_leaving_atom": 107}, {"atoms": "Si2–O3", "group": "OH", "length_ang": 1.631, "bond_order": 0.79, "charge": -0.96, "hydrogen_bonds_accepted": 0, "angle_from_the_leaving_atom": 103}, {"atoms": "Si2–O4", "group": "O", "length_ang": 1.581, "bond_order": 0.99, "charge": -1.08, "hydrogen_bonds_accepted": 2, "angle_from_the_leaving_atom": 105}]}, {"point": "saddle 1", "what": "Between the two ends of its descents, Si2–O10 forms and H27 moves from O10 to N7.", "unstable_mode_per_cm": "156i", "that_mode_mostly_changes": ["Si2–O10"], "free_energy_at_25_C_kJ_per_mol": {"ωB97M-V": 51.5, "PBE0-D3(BJ)": 49.6, "r²SCAN-D4": 41.2, "LC-ωPBE-D3(BJ)": 50.9, "CCSD(T)": 58.3, "ωB97M-V in C-PCM": 57.8}, "energy_without_thermal_terms_by_ωB97M-V_kJ_per_mol": -11.9, "centre": "Si2", "centre's_charge": 1.79, "centre's_neighbours": [{"atoms": "Si2–N5", "group": "NH₃, which leaves", "length_ang": 1.913, "bond_order": 0.47, "charge": -0.77, "hydrogen_bonds_accepted": 0}, {"atoms": "Si2–N1", "group": "NH₂", "length_ang": 1.711, "bond_order": 0.82, "charge": -1.05, "hydrogen_bonds_accepted": 0, "angle_from_the_leaving_atom": 95}, {"atoms": "Si2–O3", "group": "OH", "length_ang": 1.665, "bond_order": 0.71, "charge": -0.92, "hydrogen_bonds_accepted": 0, "angle_from_the_leaving_atom": 91}, {"atoms": "Si2–O4", "group": "O", "length_ang": 1.595, "bond_order": 0.91, "charge": -1.04, "hydrogen_bonds_accepted": 3, "angle_from_the_leaving_atom": 99}, {"atoms": "Si2–O10", "group": "OH₂", "length_ang": 2.326, "bond_order": 0.21, "charge": -0.78, "hydrogen_bonds_accepted": 0, "angle_from_the_leaving_atom": 172}], "other_imaginary_modes_counted_as_real_per_cm": ["70i"]}, {"point": "intermediate 1", "what": "an adduct", "molecules": "SiH₇N₂O₃⁻ + NH₄⁺ + 3 H₂O", "free_energy_at_25_C_kJ_per_mol": {"ωB97M-V": 20.6, "PBE0-D3(BJ)": 15.9, "r²SCAN-D4": 3.8, "LC-ωPBE-D3(BJ)": 15.7, "CCSD(T)": 26.1, "ωB97M-V in C-PCM": 30.4}, "energy_without_thermal_terms_by_ωB97M-V_kJ_per_mol": -47.7, "centre": "Si2", "centre's_charge": 1.78, "centre's_neighbours": [{"atoms": "Si2–N5", "group": "NH₃, which leaves", "length_ang": 2.08, "bond_order": 0.35, "charge": -0.76, "hydrogen_bonds_accepted": 0}, {"atoms": "Si2–N1", "group": "NH₂", "length_ang": 1.733, "bond_order": 0.79, "charge": -1.05, "hydrogen_bonds_accepted": 0, "angle_from_the_leaving_atom": 86}, {"atoms": "Si2–O3", "group": "O", "length_ang": 1.637, "bond_order": 0.78, "charge": -1.01, "hydrogen_bonds_accepted": 3, "angle_from_the_leaving_atom": 88}, {"atoms": "Si2–O4", "group": "OH", "length_ang": 1.701, "bond_order": 0.67, "charge": -0.94, "hydrogen_bonds_accepted": 0, "angle_from_the_leaving_atom": 82}, {"atoms": "Si2–O9", "group": "OH", "length_ang": 1.771, "bond_order": 0.56, "charge": -0.91, "hydrogen_bonds_accepted": 1, "angle_from_the_leaving_atom": 176}]}, {"point": "saddle 2", "what": "Between the two ends of its descents, H19 moves from N7 to O3.", "unstable_mode_per_cm": "285i", "that_mode_mostly_changes": ["O3–H19", "N7–H19"], "free_energy_at_25_C_kJ_per_mol": {"ωB97M-V": 15.8, "PBE0-D3(BJ)": 10.2, "r²SCAN-D4": -0.7, "LC-ωPBE-D3(BJ)": 10.0, "CCSD(T)": 20.5, "ωB97M-V in C-PCM": 25.2}, "energy_without_thermal_terms_by_ωB97M-V_kJ_per_mol": -43.3, "note": "By ωB97M-V, with the thermal terms, it lies under a neighbouring minimum, and so is no barrier from that side.", "centre": "Si2", "centre's_charge": 1.78, "centre's_neighbours": [{"atoms": "Si2–N5", "group": "NH₃, which leaves", "length_ang": 2.076, "bond_order": 0.36, "charge": -0.76, "hydrogen_bonds_accepted": 0}, {"atoms": "Si2–N1", "group": "NH₂", "length_ang": 1.731, "bond_order": 0.79, "charge": -1.05, "hydrogen_bonds_accepted": 0, "angle_from_the_leaving_atom": 86}, {"atoms": "Si2–O3", "group": "O", "length_ang": 1.638, "bond_order": 0.77, "charge": -0.99, "hydrogen_bonds_accepted": 3, "angle_from_the_leaving_atom": 88}, {"atoms": "Si2–O4", "group": "OH", "length_ang": 1.701, "bond_order": 0.66, "charge": -0.94, "hydrogen_bonds_accepted": 0, "angle_from_the_leaving_atom": 82}, {"atoms": "Si2–O9", "group": "OH", "length_ang": 1.771, "bond_order": 0.56, "charge": -0.9, "hydrogen_bonds_accepted": 1, "angle_from_the_leaving_atom": 177}], "other_changing_bonds": [{"atoms": "O3–H19", "length_ang": 1.324, "bond_order": 0.32}, {"atoms": "N7–H19", "length_ang": 1.19, "bond_order": 0.54}]}, {"point": "intermediate 2", "what": "an adduct", "molecules": "SiH₈N₂O₃ + NH₃ + 3 H₂O", "free_energy_at_25_C_kJ_per_mol": {"ωB97M-V": -1.0, "PBE0-D3(BJ)": -2.3, "r²SCAN-D4": -10.0, "LC-ωPBE-D3(BJ)": -1.1, "CCSD(T)": 1.9, "ωB97M-V in C-PCM": 6.1}, "energy_without_thermal_terms_by_ωB97M-V_kJ_per_mol": -82.2, "centre": "Si2", "centre's_charge": 1.81, "centre's_neighbours": [{"atoms": "Si2–N5", "group": "NH₃, which leaves", "length_ang": 2.025, "bond_order": 0.39, "charge": -0.76, "hydrogen_bonds_accepted": 0}, {"atoms": "Si2–N1", "group": "NH₂", "length_ang": 1.753, "bond_order": 0.73, "charge": -1.01, "hydrogen_bonds_accepted": 1, "angle_from_the_leaving_atom": 87}, {"atoms": "Si2–O3", "group": "OH", "length_ang": 1.75, "bond_order": 0.59, "charge": -0.91, "hydrogen_bonds_accepted": 1, "angle_from_the_leaving_atom": 178}, {"atoms": "Si2–O4", "group": "OH", "length_ang": 1.67, "bond_order": 0.71, "charge": -0.93, "hydrogen_bonds_accepted": 1, "angle_from_the_leaving_atom": 84}, {"atoms": "Si2–O8", "group": "OH", "length_ang": 1.686, "bond_order": 0.69, "charge": -0.93, "hydrogen_bonds_accepted": 0, "angle_from_the_leaving_atom": 84}]}, {"point": "saddle 3", "what": "Between the two ends of its descents, Si2–N5 breaks.", "unstable_mode_per_cm": "114i", "that_mode_mostly_changes": ["Si2–N5"], "free_energy_at_25_C_kJ_per_mol": {"ωB97M-V": 7.7, "PBE0-D3(BJ)": 9.5, "r²SCAN-D4": 0.5, "LC-ωPBE-D3(BJ)": 12.6, "CCSD(T)": 12.3, "ωB97M-V in C-PCM": 12.0}, "energy_without_thermal_terms_by_ωB97M-V_kJ_per_mol": -57.0, "centre": "Si2", "centre's_charge": 1.86, "centre's_neighbours": [{"atoms": "Si2–N5", "group": "NH₃, which leaves", "length_ang": 2.725, "bond_order": 0.12, "charge": -0.83, "hydrogen_bonds_accepted": 0}, {"atoms": "Si2–N1", "group": "NH₂", "length_ang": 1.723, "bond_order": 0.77, "charge": -1.03, "hydrogen_bonds_accepted": 1, "angle_from_the_leaving_atom": 77}, {"atoms": "Si2–O3", "group": "OH", "length_ang": 1.63, "bond_order": 0.77, "charge": -0.92, "hydrogen_bonds_accepted": 1, "angle_from_the_leaving_atom": 82}, {"atoms": "Si2–O4", "group": "OH", "length_ang": 1.66, "bond_order": 0.72, "charge": -0.92, "hydrogen_bonds_accepted": 0, "angle_from_the_leaving_atom": 75}, {"atoms": "Si2–O9", "group": "OH", "length_ang": 1.686, "bond_order": 0.66, "charge": -0.89, "hydrogen_bonds_accepted": 1, "angle_from_the_leaving_atom": 179}]}, {"point": "the products' complex", "molecules": "SiH₅NO₃ + 2 NH₃ + 3 H₂O", "free_energy_at_25_C_kJ_per_mol": {"ωB97M-V": -36.4, "PBE0-D3(BJ)": -45.4, "r²SCAN-D4": -52.1, "LC-ωPBE-D3(BJ)": -36.4, "CCSD(T)": -33.4, "ωB97M-V in C-PCM": -38.6}, "energy_without_thermal_terms_by_ωB97M-V_kJ_per_mol": -95.1, "centre": "Si2", "centre's_charge": 1.88, "centre's_neighbours": [{"atoms": "Si2–N5", "group": "NH₃, which leaves", "length_ang": 3.755, "bond_order": 0, "charge": -0.81, "hydrogen_bonds_accepted": 1}, {"atoms": "Si2–N1", "group": "NH₂", "length_ang": 1.731, "bond_order": 0.74, "charge": -1.04, "hydrogen_bonds_accepted": 1}, {"atoms": "Si2–O3", "group": "OH", "length_ang": 1.643, "bond_order": 0.75, "charge": -0.95, "hydrogen_bonds_accepted": 0}, {"atoms": "Si2–O4", "group": "OH", "length_ang": 1.632, "bond_order": 0.78, "charge": -0.96, "hydrogen_bonds_accepted": 0}, {"atoms": "Si2–O6", "group": "OH", "length_ang": 1.636, "bond_order": 0.76, "charge": -0.93, "hydrogen_bonds_accepted": 1}]}], "barrier": {"at_25_C_kJ_per_mol": {"ωB97M-V": 51.5, "PBE0-D3(BJ)": 49.6, "r²SCAN-D4": 41.2, "LC-ωPBE-D3(BJ)": 50.9, "CCSD(T)": 58.3, "ωB97M-V in C-PCM": 57.8}, "range_over_the_methods_kJ_per_mol": 17.1, "that_range_as_percent_of_ωB97M-V's_barrier": 33, "by_ωB97M-V_it_runs": "from the separate reactants to saddle 1", "its_parts_by_ωB97M-V_kJ_per_mol": {"energy_in_a_vacuum": -0.8, "the_continuum": -11.1, "zero_point_energy": 13.2, "thermal_enthalpy": -0.5, "minus_T_times_entropy": 50.6}, "the_same_rise_by_the_structures'_B3LYP-D4_kJ_per_mol": 51.9}, "rates": [{"celsius": 25, "barrier_by_ωB97M-V_kJ_per_mol": 51.5, "log10_of_the_rate_per_second_with_1_mol_per_L_of_etchant": {"ωB97M-V": 3.8, "PBE0-D3(BJ)": 4.1, "r²SCAN-D4": 5.6, "LC-ωPBE-D3(BJ)": 3.9, "CCSD(T)": 2.6, "ωB97M-V in C-PCM": 2.7}, "log10_of_the_dilute_rate_constant_from_the_separate_reactants_by_ωB97M-V_L_per_mol_s": 3.8}, {"celsius": 80, "barrier_by_ωB97M-V_kJ_per_mol": 61.5, "log10_of_the_rate_per_second_with_1_mol_per_L_of_etchant": {"ωB97M-V": 3.8, "PBE0-D3(BJ)": 4.0, "r²SCAN-D4": 5.3, "LC-ωPBE-D3(BJ)": 3.9, "CCSD(T)": 2.8, "ωB97M-V in C-PCM": 2.8}}], "net_reaction": {"about": "That bond's reaction with the neutral reagent, between separate molecules in the continuum with no explicit water, each at 1 mol/L but for water, which is pure. Against eight measured equilibria, ωB97M-V's net reactions are 28 kJ/mol (109%) too favourable for the four in which HF replaces a borate's OH, and 6 (47%) off on average for the rest.", "smiles": "N[Si](N)(O)O + O >> N + N[Si](O)(O)O", "free_energy_at_25_C_kJ_per_mol": {"ωB97M-V": -47.7, "PBE0-D3(BJ)": -45.5, "r²SCAN-D4": -50.4, "LC-ωPBE-D3(BJ)": -44.7, "CCSD(T)": -47.5, "ωB97M-V in C-PCM": -53.0}, "energy_without_thermal_terms_by_ωB97M-V_kJ_per_mol": -37.2}, "other_saddles_or_held_points": {"about": "These are the structures' own B3LYP-D4 energies, with no thermal terms, above the reactants' complex. None is on the paths above.", "list": [{"between": ["the products' complex", "an adduct"], "is_a_saddle": true, "energy_kJ_per_mol": -8.4, "changing_bonds_ang": ["Si–N 2.60"]}, {"between": ["an adduct", "an adduct"], "is_a_saddle": true, "energy_kJ_per_mol": -4.6, "changing_bonds_ang": ["O–H 1.27", "O–H 1.16"]}, {"between": ["intermediate 2", "an adduct"], "is_a_saddle": true, "energy_kJ_per_mol": 7.5, "changing_bonds_ang": ["N–H 1.31", "O–H 1.21"]}, {"between": ["an adduct", "an adduct"], "is_a_saddle": true, "energy_kJ_per_mol": 38.2, "changing_bonds_ang": ["Si–O 1.93", "O–H 1.13", "N–H 1.41"]}, {"between": ["the reactants' complex", "an adduct"], "is_a_saddle": true, "energy_kJ_per_mol": 39.5, "changing_bonds_ang": ["Si–O 2.29"]}, {"between": ["intermediate 1", "an adduct"], "is_a_saddle": true, "energy_kJ_per_mol": 42.4, "changing_bonds_ang": ["N–H 1.40", "O–H 1.12"]}, {"between": ["intermediate 2", "an adduct"], "is_a_saddle": true, "energy_kJ_per_mol": 43.6, "changing_bonds_ang": ["N–H 1.30", "N–H 1.31"]}, {"between": ["an adduct", "an adduct"], "is_a_saddle": true, "energy_kJ_per_mol": 44.0, "changing_bonds_ang": ["Si–O 1.94", "O–H 1.13", "N–H 1.40"]}, {"between": ["the reactants' complex", "an adduct"], "is_a_saddle": true, "energy_kJ_per_mol": 47.4, "changing_bonds_ang": ["Si–O 2.22"]}, {"between": ["the reactants' complex", "an adduct"], "is_a_saddle": true, "energy_kJ_per_mol": 60.1, "changing_bonds_ang": ["Si–O 2.30", "O–H 1.03", "O–H 1.03", "O–H 1.55", "O–H 1.54"]}]}, "starts_in_the_search": 9141, "series": ["Si–NH₂, with NH₂ or OH on the centre, in which what changes is the number of OH groups on the centre", "Si(NH₂)(OH)₂–NH₂ with each etchant"], "structures_ang": {"the separate cluster": ["N -1.105 -0.636 -1.033", "Si 0.102 0.155 -0.137", "N -0.211 -0.137 1.510", "O 1.692 -0.255 -0.388", "O 0.032 1.710 -0.703", "H -1.386 -1.586 -0.805", "H -1.252 -0.430 -2.019", "H -1.145 -0.020 1.897", "H 0.505 0.013 2.217", "H 1.991 -1.107 -0.038", "H 0.778 2.294 -0.502"], "the reactants' complex": ["N -1.462 1.537 -2.115", "Si -1.015 0.417 -0.912", "O -1.908 -0.925 -1.157", "O -0.915 1.012 0.549", "N 0.713 -0.167 -1.306", "O -0.153 -0.590 2.484", "N -1.677 -2.845 0.696", "O 2.378 2.206 -1.120", "O 0.812 2.936 0.994", "O 1.643 -1.858 0.864", "H -0.463 0.057 1.773", "H -1.101 2.488 -2.088", "H -1.833 -1.679 -0.469", "H 3.274 2.035 -0.793", "H 1.384 0.630 -1.307", "H 0.779 -0.619 -2.224", "H -1.635 1.238 -3.073", "H 0.251 -0.045 3.175", "H 1.062 -0.848 -0.599", "H -2.545 -3.330 0.935", "H -0.994 -3.565 0.449", "H 1.878 2.549 -0.335", "H -1.336 -2.395 1.550", "H 0.109 2.228 0.838", "H 0.358 3.782 0.871", "H 1.020 -1.463 1.526", "H 1.378 -2.787 0.792"], "saddle 1": ["N -1.030 -1.084 -1.549", "Si 0.384 -0.914 -0.599", "O 1.845 -1.117 -1.372", "O 0.414 -0.187 0.820", "N 0.397 -2.736 -0.014", "O -1.784 0.990 1.735", "N -1.899 2.348 -1.111", "O 1.811 2.048 0.757", "O 1.339 -1.381 2.995", "O 0.485 1.180 -1.607", "H -0.972 0.519 1.382", "H -1.492 -0.290 -1.979", "H 2.111 -0.382 -1.943", "H 1.321 1.179 0.878", "H 1.214 -2.922 0.579", "H 0.432 -3.412 -0.785", "H -1.692 -1.832 -1.355", "H -2.438 0.289 1.870", "H -0.425 -2.969 0.553", "H -2.689 2.092 -1.706", "H -1.880 3.370 -1.069", "H 2.748 1.830 0.872", "H -2.103 2.007 -0.164", "H 2.227 -1.022 3.134", "H 1.006 -0.923 2.168", "H 1.083 1.672 -1.008", "H -0.411 1.648 -1.482"], "intermediate 1": ["N 0.726 0.943 -2.123", "Si 0.761 -0.234 -0.852", "O 0.138 0.041 0.636", "O 1.808 -1.567 -1.001", "N 2.505 0.714 -0.229", "O -2.932 0.408 -1.063", "N -1.821 -1.363 1.438", "O 1.528 -0.229 2.858", "O -0.662 -1.099 -1.456", "O -1.518 2.102 0.759", "H -0.106 1.056 -2.694", "H 1.315 1.769 -2.158", "H -0.597 -1.366 -2.383", "H 1.337 -2.370 -1.266", "H 2.328 1.678 0.063", "H 3.241 0.742 -0.939", "H -2.141 -0.154 -1.260", "H -2.572 1.090 -0.457", "H -0.920 -0.752 1.059", "H -2.017 -1.163 2.423", "H -1.651 -2.368 1.337", "H 1.020 -0.130 1.995", "H 1.920 -1.113 2.812", "H -2.644 -1.113 0.881", "H 2.895 0.232 0.585", "H -0.822 1.378 0.713", "H -1.118 2.868 0.321"], "saddle 2": ["N 0.482 0.817 -2.223", "Si 0.759 -0.191 -0.843", "O 0.042 0.058 0.608", "O 2.105 -1.232 -0.846", "N 2.187 1.209 -0.283", "O -3.014 -0.878 -1.492", "N -2.053 -1.120 1.342", "O 1.517 -0.253 2.797", "O -0.382 -1.436 -1.377", "O -0.562 2.538 1.330", "H -0.310 0.650 -2.835", "H 0.857 1.753 -2.339", "H -0.171 -1.812 -2.243", "H 1.862 -2.150 -1.029", "H 1.770 2.124 -0.097", "H 2.930 1.345 -0.973", "H -2.031 -1.038 -1.501", "H -3.115 0.064 -1.697", "H -1.050 -0.589 0.987", "H -2.469 -0.641 2.144", "H -1.888 -2.097 1.599", "H 0.980 -0.156 1.957", "H 1.982 -1.095 2.695", "H -2.714 -1.095 0.552", "H 2.637 0.914 0.586", "H -0.317 1.605 1.055", "H -0.033 2.706 2.123"], "intermediate 2": ["N -0.210 1.613 -0.941", "Si -1.141 0.714 0.241", "O -1.629 -0.436 -0.986", "O -0.383 -0.374 1.257", "N -0.562 2.093 1.606", "O 2.280 0.393 -1.210", "N -0.040 -2.957 0.484", "O -2.699 1.183 0.685", "O 0.496 -1.499 -2.448", "O 2.352 0.015 1.589", "H 2.866 0.963 -1.730", "H -0.034 2.603 -0.781", "H -2.112 -1.205 -0.652", "H -3.390 0.763 0.154", "H -0.906 3.036 1.404", "H -0.915 1.844 2.534", "H -0.505 1.487 -1.909", "H 1.424 0.906 -1.109", "H 0.457 2.153 1.690", "H 0.299 -2.913 -0.481", "H -0.312 -1.335 0.949", "H -0.868 -3.557 0.480", "H 0.673 -3.442 1.033", "H 1.235 -0.945 -2.127", "H -0.283 -1.141 -1.960", "H 1.377 -0.121 1.594", "H 2.533 0.159 0.637"], "saddle 3": ["N 1.044 -0.935 -1.157", "Si -0.341 0.081 -1.301", "O -0.870 0.793 0.066", "O -0.400 1.022 -2.666", "N 1.686 1.877 -0.999", "O -2.252 -2.950 0.343", "N 0.463 2.200 1.890", "O -1.453 -0.982 2.171", "O -1.597 -1.023 -1.520", "O 1.317 -1.535 1.658", "H 0.956 -1.857 -1.585", "H 1.958 -0.543 -1.367", "H -1.639 -1.459 -2.384", "H -1.262 1.056 -3.108", "H 1.247 2.793 -0.899", "H 2.234 1.912 -1.861", "H -2.003 -2.304 -0.361", "H -1.592 -3.656 0.276", "H 1.346 1.753 2.148", "H -0.111 2.222 2.736", "H -0.287 1.364 0.684", "H -1.351 -0.306 1.465", "H -1.788 -1.762 1.675", "H 0.682 3.172 1.659", "H 2.354 1.788 -0.230", "H 1.255 -1.335 0.691", "H 0.401 -1.385 1.975"], "the products' complex": ["N 1.308 1.365 0.016", "Si 0.415 -0.075 0.370", "O -0.920 0.384 1.211", "O 1.170 -1.206 1.273", "N -0.405 -3.343 -1.287", "O 0.095 -0.743 -1.088", "N 1.421 -0.749 3.913", "O -0.816 0.615 -3.266", "O -2.351 2.454 0.162", "O -0.390 2.888 -1.686", "H 2.170 1.243 -0.518", "H 0.265 2.428 -1.095", "H -1.472 1.122 0.846", "H -0.461 0.080 -2.512", "H -1.113 -3.655 -0.617", "H -0.745 -3.606 -2.216", "H 1.508 1.972 0.812", "H 0.432 -3.905 -1.111", "H 2.152 -1.310 4.356", "H 0.552 -0.950 4.415", "H 1.648 0.231 4.105", "H -0.172 0.501 -3.981", "H -0.101 -1.752 -1.152", "H -3.161 2.155 -0.278", "H -1.725 2.685 -0.574", "H 1.270 -1.034 2.273", "H -0.576 2.206 -2.370"]}, "run_times": ["search by a learned potential (OrbMol-v2) plus a model of solvation (27 atoms): 756 s on 32 vCPUs (AMD EPYC).", "convergence of saddles, with the descents to their ends, by B3LYP-D4 in C-PCM water, in PySCF, 14 runs (27 atoms): 244 to 1,057 s each on 8 vCPUs (AMD EPYC, Intel Xeon).", "relaxation of the lowest candidates by B3LYP-D4 in C-PCM water, in PySCF, 5 runs (27 atoms): 35 to 358 s each on 8 vCPUs (AMD EPYC, Intel Xeon).", "vibrations by B3LYP-D4 in C-PCM water, in PySCF, 7 runs (27 atoms): 670 to 1,262 s each on 16 vCPUs (AMD EPYC, Intel Xeon).", "def2-TZVPD single points in PySCF, in four functionals in SMD water, and in ωB97M-V also in C-PCM and a vacuum, 19 runs (3 to 27 atoms): 14 to 1,157 s each on 4 vCPUs (AMD EPYC, Intel Xeon).", "search by a learned potential (OrbMol-v2) plus a model of solvation, 2 runs (11 to 16 atoms): 59 to 433 s each on 16 vCPUs (AMD EPYC, Intel Xeon).", "relaxation of the lowest candidates by B3LYP-D4 in C-PCM water, in PySCF, 5 runs (3 to 16 atoms): 17 to 155 s each on 4 vCPUs (AMD EPYC, Intel Xeon).", "vibrations by B3LYP-D4 in C-PCM water, in PySCF, 5 runs (3 to 16 atoms): 7 to 267 s each on 4 vCPUs (AMD EPYC).", "search by a learned potential (OrbMol-v2) plus a model of solvation, 3 runs (3 to 10 atoms): 10 to 237 s each on 4 vCPUs (AMD EPYC)."]}